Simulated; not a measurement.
{"formula": "LiTa3Rh4Sb4", "space_group": "I-42m", "property": "relaxed structure and formation energy", "method": {"name": "r²SCAN", "program": "dft", "known_error": "On compounds other than oxides and halides in our tests, it missed measured formation enthalpies by 0.06 eV per atom and volumes by 1.6% on average. Its competing phases and elements may have used any of our builds. Put on one zero, their energies agreed within 0.13 meV per atom in nine of ten, but about one magnetic run in fifty ended in another state."}, "notes": ["A learned potential took the relaxation's first steps, and DFT finished it. No distortion of lower symmetry was looked for, except any that an order of spins or orbitals brings, so the crystal may be unstable against one.", "The values with spin–orbit coupling rest on a further run, with no atom moved. All the others leave it out.", "The hull is built from a list of measured and predicted phases of these elements, in the same method. Most of those were relaxed by a learned potential and then loosely by DFT, which in a few left the potential's cell as it was.", "In our tests the cohesive energies of 22 transition metals missed by 0.4 eV per atom on average, and a compound carries its elements' errors in proportion.", "A label such as Ta1 counts that element's sites, in the structure's order.", "The formation energy is relative to bcc Li, bcc Ta, fcc Rh and rhombohedral Sb.", "Our list of phases has no other structure of this formula, so none was compared."], "caution": "Some of these results are doubtful; see the notes after them.", "values": {"formation_energy_eV_per_atom": -0.652, "energy_above_hull_meV_per_atom": 0, "cohesive_energy_eV_per_atom": 5.43, "band_gap_eV": 0.82, "gap_is_direct": false, "least_direct_gap_eV": 1.31, "density_g_per_cm3": 10.33, "volume_Å3_per_atom": 19.41, "magnetic_order": "none", "formation_energy_with_spin_orbit_eV_per_atom": -0.648, "band_gap_with_spin_orbit_eV": 0.79, "least_direct_gap_with_spin_orbit_eV": 1.27, "dimensions_of_bonding": 3, "is_polar": false, "nearest_neighbours_Å": {"Rh–Sb": 2.6, "Ta–Rh": 2.6, "Li–Rh": 2.82}, "neighbours": {"Li": "4 Rh at 2.82 Å and 6 Sb (2 at 2.91 and 4 at 3.08 Å)", "Ta1": "4 Rh at 2.60 Å and 6 Sb (4 at 3.08 and 2 at 3.21 Å)", "Ta2": "4 Rh at 2.62 Å and 6 Sb (2 at 3.06 and 4 at 3.09 Å)", "Rh": "3 Ta (1 at 2.60 and 2 at 2.62 Å), 4 Sb (1 at 2.60, 1 at 2.66 and 2 at 2.71 Å) and 1 Li at 2.82 Å", "Sb1": "4 Rh at 2.71 Å, 4 Ta (2 at 3.06 and 2 at 3.08 Å) and 2 Li at 3.08 Å", "Sb2": "4 Rh (2 at 2.60 and 2 at 2.66 Å), 1 Li at 2.91 Å and 5 Ta (4 at 3.09 and 1 at 3.21 Å)"}, "lowest_mixture_of_other_formulas": [{"formula": "Ta4Rh5Sb5", "space_group": "I-4", "share_of_atoms": 0.839, "formation_energy_eV_per_atom": -0.575, "structure_is_from": "OQMD"}, {"formula": "Li3Sb", "space_group": "P6_3/mmc", "share_of_atoms": 0.111, "formation_energy_eV_per_atom": -0.742, "structure_is_from": "the Materials Project"}, {"formula": "TaRh3", "space_group": "Pm-3m", "share_of_atoms": 0.041, "formation_energy_eV_per_atom": -0.649, "structure_is_from": "the Materials Project"}, {"formula": "RhSb2", "space_group": "P2_1/c", "share_of_atoms": 0.009, "formation_energy_eV_per_atom": -0.505, "structure_is_from": "the Materials Project"}], "energy_above_that_mixture_meV_per_atom": -56}, "structure": {"cell": {"a": 6.168, "c": 12.242}, "sites": [["Li", "2a", 0, 0, 0], ["Ta", "2b", 0, 0, 0.5], ["Ta", "4d", 0, 0.5, 0.25], ["Rh", "8i", 0.2343, 0.2343, 0.3688], ["Sb", "4c", 0, 0.5, 0], ["Sb", "4e", 0, 0, 0.2374]], "relaxed_in": "r²SCAN", "before_relaxation": {"source": "a calculated one from the Open Quantum Materials Database", "space_group": "I-42m", "cell": {"a": 6.204, "c": 12.323}, "sites": [["Li", "2a", 0, 0, 0], ["Ta", "2b", 0, 0, 0.5], ["Ta", "4d", 0, 0.5, 0.25], ["Rh", "8i", 0.2345, 0.2345, 0.369], ["Sb", "4c", 0, 0.5, 0], ["Sb", "4e", 0, 0, 0.2377]]}}, "notes_on_the_results": {"notes": ["The relaxed crystal is itself among the listed phases, one from OQMD.", "No moments survive from a start with parallel spins.", "The band gap is indirect, from the zone-boundary point k = (0.5, 0.5, 0.5) to the zone-boundary point k = (0, 0, 1). The least direct gap lies at Γ. Here k is in the reciprocal axes of the conventional cell.", "Without spin–orbit coupling, a narrow gap in r²SCAN of a compound of Sb, Te, Hg or Tl can be too wide as well as too narrow."]}, "run_times": {"relaxation_and_ground_state": ["The learned potential PET-MAD, first guess at the structure, which DFT may not use (12 atoms): 14 s on 4 vCPUs (Intel Xeon).", "r²SCAN single point, 3 runs (12 atoms): from 10 s (75 k-points) to 17 s (36 k-points, spin-polarised) on 4 vCPUs (Intel Xeon), summing to 43 s.", "r²SCAN relaxation (12 atoms, 75 k-points, 5 steps): 19 s on 4 vCPUs (Intel Xeon).", "r²SCAN single point with band energies, 2 runs (12 atoms, 5×5×5 k-mesh): 14 s (bands at 18 k-points) and 27 s (bands at 62 k-points) on 4 vCPUs (Intel Xeon).", "r²SCAN+SOC single point with band energies (12 atoms, 75 k-points, bands at 8 k-points): 25 s on 16 vCPUs (Intel Xeon).", "Together these used 14 vCPU-minutes."]}}